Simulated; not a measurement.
{"material": "amorphous Zr₄₂Al₂₃Hf₁₈Si₁₇ oxide", "nominal_atomic_percent": {"Al": 7.97, "Hf": 6.24, "O": 65.34, "Si": 5.89, "Zr": 14.56}, "how_its_cells_were_made": "The learned potential PET-MAD-S 1.6 cooled 6 melts of about 100 atoms (starting temperature 3300 to 3900 K) at 74 to 87 K/ps, with its pressure corrected to DFT's, to 45% of their starting temperature, and then to 300 K in a few ps. VASP, in r²SCAN+rVV10 without spin, then relaxed each glass's atoms and volume at 0 K. Springs kept the hot anions from pairing. So fast a quench leaves more disorder than a real glass has, and the composition may really crystallise or unmix.", "cells": 6, "density": {"method": "The volume that VASP's r²SCAN+rVV10 gave after the learned potential's quench.", "known_error": "It was 4% from the measured density (root mean square) in 45 oxide glasses and dense films.", "g_per_cm3": 5.31}, "thermal_conductivity": {"method": "Calculated by the harmonic theory of Allen and Feldman, in r²SCAN+rVV10 without spin, by our plane-wave PAW DFT code. That relaxed each cell's atoms again at its volume, to 0.003 eV/Å, and found its force constants by perturbation theory, at 500 eV and Γ. They were interpolated to 4×4×4 wavevectors, with the long-ranged forces of the Born charges. A mode's diffusivity sums its couplings to the others by the heat flux, and we gave that sum's delta function a Gaussian's standard deviation of 1.3 meV, which is four spacings of the lower half of the modes. The modes have Bose–Einstein statistics, and the structure is frozen at every temperature. Anharmonicity, the long free paths of sound waves, any electrons' heat and a film's interfaces are left out.", "known_error": "It usually reads low, and it failed its check on films. For about 55 bulk oxide glasses at room temperature, it gave a median 0.8 of the measured value, and 0.65 to 1.1 for eight in ten. About a quarter of those were measured as diffusivities, which we multiplied by our own heat capacities. For 19 oxide and nitride films the median was 0.8 too, but that range was 0.5 to 1.6, and it predicted the changes between one laboratory's films no better than assuming none. In–Zn and In–Ga–Zn oxides read 0.45 to 0.75, and no oxide of Hf or Zr could be checked. Other temperatures are nearly unchecked, and the cold values can be much lower still, as Si₃N₄'s was at 100 K.", "numerical_tests": "In tests on three to fourteen oxide cells each, other k-points, a higher cutoff or HSE06 moved the value at 300 K by under 2%. Twice the atoms moved Al₂O₃'s by 2%, and SiO₂'s by −1 ± 8%. VASP's force constants, with our own sum, agreed within 3% in two cells.", "at_300_k_w_per_m_k": 0.913, "its_standard_error_over_the_cells": 0.02, "by_cell_at_300_k_w_per_m_k": {"1": 0.91, "2": 0.922, "3": 0.842, "4": 0.977, "5": 0.918, "6": 0.907}, "thermal_diffusivity_at_300_k_mm2_per_s": 0.378, "by_temperature_w_per_m_k": {"100 K": 0.414, "150 K": 0.599, "200 K": 0.738, "250 K": 0.839, "300 K": 0.913, "400 K": 1.01, "500 K": 1.06, "600 K": 1.09}}, "minimum_thermal_conductivity": {"method": "Cahill and Pohl's formula, for comparison, with the speeds of sound from Voigt's averages of VASP's r²SCAN+rVV10 elastic constants. For those a learned potential proposed how the ions follow a strain.", "known_error": "For about 75 oxides and nitrides, the value at 300 K was a median 1.0 times the measured one, and 0.7 to 1.6 for eight in ten. Such cells' Young's moduli average about a fifth under the measured ones, so the speeds are probably a tenth low.", "longitudinal_and_transverse_speeds_km_per_s": [5.86, 3.09], "at_300_k_w_per_m_k": 1.1, "at_high_temperature_w_per_m_k": 1.3}, "thermodynamics": {"method": "Our harmonic sums over the same r²SCAN+rVV10 modes of our DFT code, at constant volume.", "known_error": "They weren't checked against measurements. They leave out anharmonicity, expansion, the glass transition and the configurational entropy.", "heat_capacity_j_per_g_k": {"100 K": 0.166, "150 K": 0.264, "200 K": 0.345, "250 K": 0.407, "300 K": 0.455, "400 K": 0.519, "500 K": 0.557, "600 K": 0.581}, "vibrational_entropy_at_300_k_j_per_k_and_mole_of_atoms": 16.9, "zero_point_energy_mev_per_atom": 79.4}, "vibrations": {"method": "Our sums over the same harmonic r²SCAN+rVV10 modes and Allen–Feldman diffusivities of our DFT code, with the cells pooled. A participation ratio is 1 where all atoms share a mode's energy equally.", "known_error": "They weren't checked against measurements. In four cells of various glasses, VASP's wavenumbers agreed within about 5 cm⁻¹ (root mean square). So small a cell describes the lowest band poorly, and overstates a localised mode's participation ratio.", "columns": ["per cent of the modes", "their mean diffusivity in mm²/s", "per cent of the conductivity at 300 K", "their mean participation ratio at Γ", "per cent of the infrared intensity at Γ, by the Born charges of every cell"], "by_wavenumber_per_cm": {"0 to 100": [5.8, 0.712, 15.3, 0.21, 0.7], "100 to 200": [15.3, 0.451, 24.8, 0.32, 3.8], "200 to 300": [16.0, 0.372, 20.0, 0.42, 10.6], "300 to 400": [14.6, 0.325, 14.2, 0.42, 19.2], "400 to 500": [13.4, 0.317, 11.1, 0.39, 17.7], "500 to 600": [11.5, 0.292, 7.4, 0.33, 16.0], "600 to 700": [7.4, 0.31, 4.1, 0.29, 8.6], "700 to 800": [6.1, 0.224, 2.0, 0.2, 6.4], "800 to 900": [4.0, 0.147, 0.7, 0.09, 6.3], "900 to 1000": [3.8, 0.119, 0.4, 0.08, 5.8], "1000 to 1100": [1.9, 0.153, 0.2, 0.07, 4.3], "1100 to 1200": [0.2, 0.05, 0.0, 0.03, 0.5]}}, "dielectric_response": {"method": "Perturbation theory in r²SCAN+rVV10 by our DFT code, on a shifted 2×2×2 mesh, with the ions' part from the harmonic modes at Γ. One soft mode can dominate that part in a cell, so these are medians over every cell.", "known_error": "These weren't themselves checked against measurements. In 356 oxide cells both constants were a median 2% above those of a method in VASP, whose static constant erred by about 25% against measured oxides. That one was 1.6 to 1.8 times too high for five of nine films with much La or Zr, and only 0.4 to 0.6 of the four highest measured constants, those of Nb₂O₅, SrTa₂O₆, LaLuO₃ and a bismuth borate.", "electronic_dielectric_constant": 3.85, "static_dielectric_constant": 15.0, "mean_born_charges_e": {"Al": 2.99, "Hf": 4.77, "O": -2.24, "Si": 3.47, "Zr": 4.93}}, "run_times": ["r²SCAN+rVV10 relaxation, perturbation theory with a field and Allen–Feldman sums in our DFT code, 6 runs (98 to 101 atoms): 519 to 595 s each on 16 vCPUs (AMD EPYC)."]}